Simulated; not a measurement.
{"formula": "RbNpF6", "space_group": "R-3", "property": "Bader charges", "method": {"name": "r²SCAN+U (U = 1 eV on Np), with Bader's analysis of the density", "program": "our DFT code", "known_error": "In our tests on over 100 crystals, our DFT code's and VASP's mean charges of an element differed by 0.01 e in the median, and by about 0.3 e at most, in perchlorates, where our DFT code's match a calculation with all the electrons."}, "notes": ["A Bader charge is not an oxidation state: in a salt it's usually smaller, and in an alloy it also counts how the atoms share the space.", "Our own script averages the atoms' charges, and gives any maximum of the density on a bond between two like atoms of a non-metal or metalloid to those atoms.", "The values leave out spin–orbit coupling.", "The remaining notes are on the crystal's structure and ground state.", "The ground state's moments on neptunium are the spins alone, without the orbital moments that spin–orbit coupling brings. The real moments on neptunium, and their order, may be quite different, or they may vanish.", "An order of f orbitals can distort a crystal far more here than it really does.", "With spin–orbit coupling a gap in r²SCAN+U is usually too narrow, so it needn't be nearer the real one than the gap without.", "r²SCAN+U can choose the wrong magnetic order, or give one to a crystal that really has none."], "caution": "The crystal's structure or ground state is in some doubt; see the notes after the results.", "structure": {"cell": {"a": 7.745, "c": 7.944}, "sites": [["Rb", "3a", 0, 0, 0], ["Np", "3b", 0, 0, 0.5], ["F", "18f", 0.051, 0.2343, 0.6572]], "relaxed_in": "r²SCAN+U (U = 1 eV on Np)", "starting_structure": "a calculated one from the Alexandria database"}, "values": {"mean_charges_e": {"Rb": 0.94, "Np": 3.04, "F": -0.66}, "mean_basin_volumes_Å3": {"Rb": 25.7, "Np": 14.9, "F": 16.1}}, "ground_state": {"method": "r²SCAN+U", "program": "our DFT code", "energy_above_hull_meV_per_atom": 0, "magnetic_order": "ferromagnetic", "kind_of_order_is_decided_in_this_method": false}, "notes_on_the_results": {"notes": ["The remaining notes are on the crystal's structure and ground state.", "Learned potentials relaxed some other structures of this formula and put them higher, and DFT didn't calculate them, so one may still be lower.", "The magnetic order is undecided, since the lowest states are too close to rank with confidence.", "An order of the f orbitals strains the crystal by up to 2.6% and shifts atoms by up to 0.05 Å, which is averaged out in the structure that is given."]}, "run_times": {"this_property": ["Our DFT code, r²SCAN+U single point with Bader charges (8 atoms, 320 k-points, spin-polarised): 36 s on 16 vCPUs (Intel Xeon)."]}}